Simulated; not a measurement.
{"formula": "SrSc4S6", "space_group": "Cmcm", "property": "orbital make-up of the electronic states", "method": {"name": "r²SCAN, with Löwdin's projections of the states", "program": "our DFT code", "known_error": "In our tests on 61 crystals, our DFT code and VASP agreed within 0.05 eV on a centre and 1 point on a share nine times in ten, but another choice of orbitals often changes a share by 10 to 60% of itself, and typically moves a centre by 0.1 eV, or by 0.3 for an early metal's d and 0.7 for a metal's p."}, "notes": ["Our DFT code projects the states on free atoms' orbitals, made orthogonal by Löwdin's method, and our own script averages over energy, so counts and shares are approximate.", "A shell's centre is the mean energy of the middle 80% of its filled states, over all its element's atoms, and its marks are the means around their 10% and 90% points. Its count includes its share of the bonds, so a formally empty shell has one too.", "Energies are from the Fermi level, and states are counted down to −17 eV. A shell may have gaps between its marks, so its centre is a mean and needn't be a level. Weight in a distant band can pull a mark far out, and the centre too.", "Densities of states are of both spins, and are converged to about 5%, except beside narrow peaks and in dips. Those at the Fermi level are averaged over about 0.1 eV, so beside a steep edge they take in its tail.", "The rest of the states lies in shells that aren't named, such as most elements' outer s, or in no orbital, as between the atoms. Most metals' empty p shells aren't projected on, so their neighbours' counts and shares take in part of that weight.", "The empty d shell of Sr is projected on for the shares, and not for the counts.", "The d shells of Sr and Sc are wide enough to take in part of the neighbours' states, so their weight in the filled states and at the Fermi level can be too high."], "structure": {"cell": {"a": 3.758, "b": 12.26, "c": 19.324}, "sites": [["Sr", "4c", 0, 0.1578, 0.25], ["Sc", "8f", 0, 0.0948, 0.6272], ["Sc", "8f", 0, 0.3631, 0.5398], ["S", "4a", 0, 0, 0], ["S", "4c", 0, 0.8378, 0.25], ["S", "8f", 0, 0.2707, 0.0833], ["S", "8f", 0, 0.4595, 0.6559]], "relaxed_in": "r²SCAN", "starting_structure": "a calculated one from the Alexandria database"}, "values": {"filled_shells": {"Sc 3d": {"electrons_per_atom": 1.8, "centre_eV": null, "lower_mark_eV": null, "upper_mark_eV": -0.2}, "S 3p": {"electrons_per_atom": 4.9, "centre_eV": -4.55, "lower_mark_eV": -6.2, "upper_mark_eV": -3.0}}, "states_at_the_fermi_level_per_eV_per_atom": 0.4, "mean_states_per_eV_per_atom_in_ranges_from_the_fermi_level": {"−1.5 to 0 eV": 0.12, "−0.3 to 0 eV": 0.33, "0 to 0.3 eV": 0.42, "0 to 1.5 eV": 0.77}, "shares_at_the_fermi_level_percent": {"Sc 3d": 83, "S 3p": 9, "Sr 4d": 2, "the rest": 7}, "states_at_the_fermi_level_per_eV_per_atom_of_its_element": {"Sr 4d": 0.075, "Sc 3d": 0.91, "S 3p": 0.063}}, "ground_state": {"method": "r²SCAN", "program": "our DFT code", "energy_above_hull_meV_per_atom": 36, "magnetic_order": "none"}, "notes_on_the_results": {"notes": ["Part of Sc 3d lies far down, among the s bands, which pull its lower mark down to −10.2 eV, and can pull its centre too, which comes out at −4.00 eV, so neither is given as a value.", "Within 1.5 eV of the Fermi level the density of states, per eV and atom and averaged over about 0.1 eV, is highest (1.44) at the upper end of that range. Unaveraged, it is under 0.002, as in a gap or a very light band, from about −2.03 to −1.33 eV."]}, "run_times": {"this_property": ["Our DFT code, r²SCAN single point with density of states, 2 runs (22 atoms, 300 k-points, 1,296-point k-mesh for the density of states): 1.8 to 2.0 min each on 16 vCPUs (AMD EPYC).", "Of these, the runs added for the analysis of the shells (methods run: r²SCAN) used 29 vCPU-minutes.", "Of these, the runs added for the analysis of the Fermi level (methods run: r²SCAN) used 32 vCPU-minutes.", "A calculation may also rest on runs that weren't added for it."]}}